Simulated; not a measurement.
{"formula": "InVO4", "space_group": "P2/c", "property": "point defect", "of": {"defect": "interstitial O"}, "method": {"name": "r²SCAN supercell at one k-point, searched from several starting structures in PBEsol, relaxed in VASP, given its energies by single points in our DFT code, corrected for its size, and set against HSE06's band edges", "program": "VASP 6.6.1 for the supercells' structures, with our DFT code for their energies, our DFT code for the band edges and the permittivity, and pydefect 0.10.1 for the correction", "known_error": "This sort of defect wasn't checked systematically, but donors' levels deeper than 0.1 eV were 0.4 eV from measured ones on average, and anion vacancies' 0.6 eV; formation energies were 0.5 eV off for Schottky and Frenkel pairs, nearly all in halides, and a like calculation of neutral oxygen vacancies was 0.8 eV off. All those tests but the oxygen vacancies' had VASP's energies for the supercells, and not our DFT code's. The cells weren't relaxed again in our DFT code, which would usually change the energies only slightly. A capture's relaxation and emission peak are more sensitive to that."}, "notes": ["Charges from +4 to −2 were calculated, in a supercell of 96 atoms whose images lie 11.0 Å apart. There, at one mean-value k-point, away from Γ, VASP relaxed 24 defect structures with PBEsol, and then, with r²SCAN, the best at each charge that the defect held. A relaxation stops, often at its first step in the second functional, once it is predicted to gain under 4 meV more in the first or 8 meV in the second, and that gain is counted. One that runs out of steps may have up to 50 meV left. The size correction (after Kumagai and Oba) uses a static permittivity of 19 to 47 by axis.", "O₂ is taken as no richer than at 1000 K and 1 bar, and all else is at 0 K.", "The remaining notes are on the crystal's structure and ground state.", "A real form can lie above another if it is made at high pressure or temperature. DFT can also misrank two forms, as r²SCAN puts rutile above anatase, and hcp Co above bcc.", "The gap in r²SCAN is typically 20 to 30% too narrow, by our tests."], "caution": "Some of these results are doubtful; see the notes after them.", "values": {"host_band_gap_eV": 3.04, "stable_charges": [3, 2, 1, 0, -2], "transition_levels": [{"charges": "+3/+2", "above_valence_band_eV": 0.76, "below_conduction_band_eV": 2.28}, {"charges": "+2/+1", "above_valence_band_eV": 0.94, "below_conduction_band_eV": 2.1}, {"charges": "+1/0", "above_valence_band_eV": 1.17, "below_conduction_band_eV": 1.87}, {"charges": "0/-2", "above_valence_band_eV": 2.39, "below_conduction_band_eV": 0.64}], "formation_energy_with_fermi_level_at_valence_band_top_eV": {"+3": 0.35, "+2": 1.11, "+1": 2.05, "0": 3.21, "-1": 6.16, "-2": 8.0}, "formation_energy_with_fermi_level_in_mid_gap_eV": 3.21, "growth_for_these_energies": {"favours_the_defect": "most", "chemical_potentials_from_elements_at_0_K_eV": {"O": -1.1}, "in_equilibrium_with": ["the phases into which the crystal would decompose, in its place", "O₂ gas at 1000 K and 1 bar"]}, "opposite_growth": {"chemical_potentials_from_elements_at_0_K_eV": {"O": -1.77}, "in_equilibrium_with": ["the phases into which the crystal would decompose, in its place", "solid In₂O₃ from the Materials Project", "solid InV₃O₉ from Alexandria", "solid V₆O₁₃ from the Materials Project"], "adds_to_formation_energy_eV": 0.67}, "unpaired_electrons": {"+3": 1, "+2": 0, "+1": 1, "0": 0, "-2": 0}, "capture_of_a_carrier": {"charge_before": 1, "captures": "electron", "zero_phonon_line_eV": 1.87, "relaxation_energy_eV": 0.92, "mean_phonon_energy_meV": 62, "huang_rhys_factor": 14.9, "classical_barrier_to_nonradiative_capture_eV": 0.25, "emission_peak_if_radiative_eV": 0.95, "emission_width_at_300_K_eV": 0.61}}, "structure": {"cell": {"a": 4.737, "b": 5.632, "c": 4.942, "beta": 92.15}, "sites": [["In", "2e", 0, 0.2005, 0.25], ["V", "2f", 0.5, 0.6809, 0.25], ["O", "4g", 0.2515, 0.1235, 0.611], ["O", "4g", 0.2897, 0.4032, 0.0441]], "relaxed_in": "r²SCAN", "starting_structure": "a calculated one from the Materials Project"}, "ground_state": {"method": "r²SCAN", "program": "our DFT code", "energy_above_hull_meV_per_atom": 57, "magnetic_order": "none"}, "notes_on_the_results": {"notes": ["Aligned by the mean electrostatic potential, HSE06's valence-band top lies 0.66 eV below r²SCAN's, and its conduction-band bottom 0.43 eV above r²SCAN's, whose gap is 1.94 eV with the supercell's settings. Unless it is said below, a deep level stays put while those edges move, so its depth changes by that edge's shift.", "The formation energies and levels are from single points in our DFT code with r²SCAN, at the same k-point, on the structures that VASP relaxed: the perfect cell's and the defect's at charges of +4, +3, +2, +1, 0, −1 and −2, and also as the trapped hole distorts it. The elements' energies are our DFT code's too, as the chemical potentials are. The structures, the spins, the orbitals that decide which states count and the relaxation that follows a capture are VASP's. So are r²SCAN's own gap and band edges above.", "The level (0/−2) takes more than one electron at once (negative U), and there the charge −1 lies 0.56 eV higher.", "At a charge of −2, it has 2 V at 1.97 to 2.10 Å, 4 O at 2.13 to 2.34 Å and 2 In at 2.19 to 2.29 Å, and one O atom has moved 0.8 Å away from it. At a charge of 0, it has 1 O at 1.46 Å. At a charge of +1, with one unpaired electron and 80% of the atoms' spin on three O, it has 1 O at 1.37 Å. At a charge of +2, it has 2 O at 1.42 to 1.53 Å. At a charge of +3, with one unpaired electron and 62% of the atoms' spin on two O, it has 2 O at 1.39 Å.", "These energies put the crystal 12 meV per atom above its competing phases of other formulas, which is within the functional's error, so it is taken as level with them, which narrows the chemical potentials' range or fixes them. From its element at 0 K, whatever else that would form, it costs 1.10 eV less.", "At a charge of +1 the defect can capture an electron from the conduction-band bottom, which frees 1.87 eV. The atoms then move, by 2.2 amu^½ Å in mass-weighted distance, and give 0.92 eV to phonons, so the emission peaks at 0.95 eV. Of that relaxation, 0.24 eV is the correction for the cell's size, mostly for the ions' polarisation beyond it. The motion and its forces are only those within the cell. By the forces that set off that motion, the phonons' mean energy is 62 meV, and so the Huang–Rhys factor is 15. That makes the band 0.56 eV wide at half its height in the cold, and 0.61 eV at 300 K. The two states' parabolas cross 0.25 eV up, which is the classical barrier to capture without light. Any error in HSE06's gap passes into these energies. Stiff modes rule the phonons' mean energy, so the Huang–Rhys factor is a lower bound. In our tests in GaN, this method's emission peaks were 0.15 to 0.9 eV too low.", "With the Fermi level at the valence-band top, the formation energy is 1.57 eV at a charge of +4. By these runs that charge is never stable, and in a larger cell the defect may not keep it.", "The charges +2 and +1 are stable by 0.11 eV at most, which is within this method's error, so they may not all be stable. Each charge's spin was chosen at a k-point that splits degenerate levels, and in PBEsol unless another came close there, so a higher one may be the true one. Only its likeliest places were calculated, so a lower one may have been missed. Only the nearest neighbours are listed, so longer bonds may be left out. In such a compound of V, HSE06's gap may be too wide as well as too narrow, and the levels' depths err with it. The edges' error also passes into the formation energies of charged states, and of those with a shallow or localised carrier.", "The remaining notes are on the crystal's structure and ground state.", "The crystal lies 57 meV per atom above another structure of this formula, a measured one (COD 2106117) in space group Cmcm."]}, "run_times": {"this_property": ["Our DFT code, r²SCAN single point, 10 runs: from 10 s (12 atoms, 72 k-points) to 3.2 min (97 atoms, 1 k-point, spin-polarised, charged cell) on 4 vCPUs, summing to 16 min.", "Our DFT code, HSE06 single point with band energies (12 atoms, 72 k-points, bands at 2 k-points): 41 s on 16 vCPUs (AMD EPYC).", "Our DFT code, r²SCAN single point with band energies, 2 runs (12 atoms, 160 k-points): 9 s (bands at 4 k-points) and 13 s (bands at 18 k-points) on 4 vCPUs.", "Our DFT code, r²SCAN DFPT Γ-point phonons, permittivity and Born charges with their ground state (12 atoms, 108 k-points, further k-points of its own for the field's response): 29 s on 16 vCPUs (AMD EPYC).", "pydefect, finite-size charge corrections, 36 runs: 1 to 4 s each on 4 vCPUs, summing to 74 s.", "Its runs, timed or not, include those on the perfect crystal, and any on an element, but not those behind its hull of competing phases."]}}